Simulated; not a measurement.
{"film": "W", "face": "W(110)", "precursor": "WH2Cp2", "co_reactants": ["H2O2"], "abbreviations": {"CpH": "cyclopentadiene, C5H6", "Cp": "cyclopentadienyl, C5H5"}, "about": "A calculated cycle of thermal atomic layer deposition (ALD), in growth on one face of the film itself, so it says nothing of nucleation on another material. Its values are calculated, and use a measurement only where they say so. The precursor and the process may never have been tried, and volatility wasn't calculated. * marks an adsorbed species, (g) a gas and (s) a solid. Formulas show which atoms are joined, and no multiple bonds.", "caveat": "In rev-vdW-DF2's tests of this slab with Cl, CO and an adatom, a finer k-mesh than the energies' moved an energy of adsorption by up to 0.04 eV (2.1%), a wider cell (where the site was the same) by 0.010 eV (0.5%), and more held layers by 0.02 eV (0.8%), where the percentages are of those energies' mean size.", "series": ["Thermal ALD on W(110) with H2O2, in which the metal's precursor changes", "Thermal ALD on W(110) from WH2Cp2, in which the co-reactant changes", "Thermal ALD from WH2Cp2 and H2O2, in which the film or its face changes"], "conditions": "WH2Cp2 at 10 Pa for 2 s, then H2O2 at 100 Pa for 10 s, each followed by 5 s in vacuum.", "method": {"slab": "The slab was cut from the crystal at rev-vdW-DF2's lattice (a = 3.172 Å), and is 6.7 Å thick, with its lowest 50% of atoms held.", "dft": "Plane-wave PAW DFT in our DFT code. Each adsorbed fragment and each step was calculated alone on a slab about 11 to 14 Å wide. Learned potentials proposed poses and paths, and rev-vdW-DF2 gave the structures and the adsorbates' harmonic vibrations. r²SCAN+rVV10, optB88-vdW and RPBE are single points on those. optB88-vdW is close kin to rev-vdW-DF2, so their agreement shows little. RPBE has no dispersion, and can leave a molecule unbound on those structures, which acts as a false barrier to its landing, so its kinetics means little for bulky precursors.", "network": "The steps were listed by rule: the loss of each ligand, the scissions of small fragments, chosen transfers of H and of ligands, and the ways to volatile products. A step outside that list may be faster. A metal complex or silane that any of our cycles doses is taken only in the pose in which it lands, even where a step makes it on the face. Some have a form that is lower by 0.2 to about 2 eV, so such a step can be far too slow. A larger ligand breaks down only by the one or two routes that a rough search with the learned potential PET-MAD found easiest, and takes H in one order. That choice matters: for one Ru precursor, adding other cycles' carbon fragments cut the growth 7 to 600 times, and the precursor's own deposition thousands of times.", "rates": "Harmonic transition-state theory, on the adsorbates' own modes less a saddle's lowest, with those under 50 cm⁻¹ raised to that, and ideal gases with their full entropy. There's no tunnelling, and equivalent paths count once. Diffusion and a molecule's landing in its adsorbed state are assumed to have no barrier. An atom joins or leaves a solid, with no barrier, as a bare adatom. On a flat face a lone one usually lies well above the solid, so the last ligand may leave more easily at a real step or island. A metal atom can also do so with one of the face's O, as at a kink, and in a further run with one halogen. Either can give etching, which may or may not be real. Where DFT's layers of a compound film's own elements, or of Al or Zn, gather into islands, atoms also pass straight between those and the solids, which can speed etching as well as growth, though a step's values are a lone adatom's. Other atoms first have to leave theirs.", "simulation": "Our own mean-field rate equations, with 15 sites a nm² and nothing fitted to measurements, ran from the clean face for up to 100 cycles. Residues can go on building up for thousands, so even a growth that isn't marked as still changing may later fall, or stop. By-products never return, one with a metal, Si or B but no C or H leaves no faster than its vapour pressure in that functional allows (where it isn't also a reactant, and the calculated solids and 100 Pa of O2 can make it up; RPBE's is often many powers of ten above the others', and can give false etching), and the face keeps its structure. In a cycle, residues stay on top and block the face, and a solid that their chemical potentials favour is only noted. The precursor was also run by itself, on the steps that all its cycles on this face share, and once more with its metal's carbides, nitrides, oxides and phosphides free to grow and one atomic layer of the film within reach. Any carbon of its own can also become graphite, with no barrier, in a third such run, and in no other. In those three its own O, and its N except on a nitride, are crowded as its other fragments are. No other solid has a surface of its own, so the model can miss the growth of an oxide that ends a real window. The cycles ended sooner only where they repeated exactly, or were very slow to integrate. Any others are marked as still changing if their deposit varied by over 5% plus 0.005 atoms a nm² in the last 30, unless they swing. A swing's mean can depend on the time steps. Bare foreign adatoms that are under 1e-20 a site name no solid, unless the face also holds islands of them, or bare carbon chains.", "crowding": "A fragment's binding weakens as in DFT's layers of it, or of one with the same two or more atoms other than H, and steeply beyond the densest, which a small cell can make too sharp for a large ligand. Any other, and NH3, is raised by the layer's spreading pressure times its van der Waals footprint, and if it's volatile by at most its binding. Any attraction in DFT's layers is left out, unless single atoms gather into islands. A gas with a calculated vapour pressure counts as volatile above 1e-4 Pa, a sharp switch that can itself start or stop the growth. Only this cycle's own layers lend their curves, so another cycle on this face may crowd the same fragment differently. A molecule that may lie on top of the layer takes almost no room, so one that evaporates slowly can pile up past a layer. A metal complex's saddle is raised as its reactants are, and any other by the mean of its two sides. There are no hydrogen bonds between unlike species, so NH3 and H2O are hindered too much. In 5678 of our rev-vdW-DF2 calculations of a fragment or a saddle in a layer of another, made after this rule was chosen, the mean rise was 0.52 eV, and 0.80 eV by this rule, whose mean error was 0.50 eV (77% of the rises' mean size). 40% of those layers were of O, CO, Cl or F, and 75% on pure metals. A full layer can jam, since a step's products need their whole size in it, which can give a false lack of growth. Growth can be very sensitive to those sizes: making one residue 7% smaller cut one cycle's a hundredfold, and giving fragments that differ only in H their own sizes, in place of one, moved some onsets by over 200 K, in several functionals alike. The model also assumes that H crowds only H, that bare metal atoms crowd only each other, that a co-reactant's own O, N, halogen, Si, B, Al or Zn species crowd only each other (but for O beside a halide or oxide precursor), and that all the rest crowd each other. In DFT's layers those groups do crowd each other. The assumption stands in for a real layer's defects and for reactions on top of it, so the groups' amounts can add up to more than a real face holds. One further run has a single group. Where a layer was calculated in two cells, and its lone fragment binds more strongly in the wider one than in the narrower, that gain is left out, as is any smaller repulsion."}, "checks_against_measurements": ["This model missed our pass mark against published processes (70% of each outcome right, and temperatures within 50 K, better than guessing their median and 75% in order). So did an earlier version, whose cases guided its changes. It ran at its own doses, on flat faces, and is fitted to no case, but wasn't built blind to any. Growth counted, self-limited or not, at any temperature that the paper tried, unless one foreign solid stayed favoured. The figures are rev-vdW-DF2's. Its new cases are too few for a pass. Of 6 processes that grew the metal, it grew it in 3, but all of those are just old cases with one more dose. In 6 that grew an oxide or a nitride, it grew no metal, but nothing else either. For 7 precursors, its temperatures of decomposition were a mean 219 K from the published ones (42% of the absolute temperature; +162 K with its sign), or 120 K (23%; +40 K) if their carbon can become graphite, against 85 K for guessing their median. Many of the published ones are only upper bounds, and one is disputed. On the old cases, which are no test of the changes, it grew the metal in 19 of the 24 that did (RPBE in 4, and rev-vdW-DF2 in 2 if every adsorbate crowds every other), and wrongly in 3 of the 11 that didn't. It was off by 78 K (16%; +58 K) in 18 lowest reported temperatures of growth, against 47 K for guessing, and by 267 K (50%; +255 K) in 8 of decomposition, or 126 K (24%; +37 K) with graphite, against 86 K. Temperatures outside 50 to 650 °C count as those ends, and without graphite 9 of the 15 precursors didn't decompose below 650 °C. Most of the processes that grew the metal burn the ligands of Ru, Rh or Ir, and none confirms the model's growth from a chloride, or of a silicide or an aluminide.", "The model also missed our pass mark on published processes for Co, Cu, Ni, Pt, W and four nitrides, with no silicide or aluminide among them. They were listed beforehand, but the model was then changed after runs on closely related cycles, and a few weren't calculated. In rev-vdW-DF2 it grew the metal in 13 of 15 that did (7 if every adsorbate crowds every other, and 4 in RPBE), though two of those were only a Cu precursor's own decomposition. The count stayed at 13 until more of nitrogen's steps were added, which made it 14, but that came after these results had been seen, so the gain is no test. It grew the metal in just 2 of 12 more that had been set aside as poorer tests. It grew a conducting nitride in 2 of 10 that did, and only from 450 °C. Of 28 that gave an oxide, another nitride or nothing, it wrongly grew the conductor in 11 (4 with that crowding), and nothing in 14. With O₂ or O₃ as the only co-reactant, all 12 processes of Co, Cu, Ni and W really gave oxides, but it gave the metal in 7. It was off by a mean 122 K (23% of the absolute temperature; +89 K with its sign) in 11 lowest reported temperatures of growth, most of all on the nitrides, against 79 K for guessing their median. In 11 temperatures of decomposition, many only bounds and none on Cu or Ni, it was off by 264 K (51%; +264 K), or 135 K (26%; +84 K) with graphite, against 66 K. Those figures count as 650 °C the 2 that didn't grow below that, and the 7 that didn't decompose (1 with graphite).", "Against the tabulated enthalpies of 26 whole reactions of 12 precursors (halides, carbonyls and RuO₄), for each molecule of precursor, the mean absolute error was 1.57 eV (47% of the mean size) in rev-vdW-DF2, 1.59 (47%) in r²SCAN+rVV10, 1.94 (57%) in optB88-vdW and 1.76 (52%) in RPBE. Every one was too far uphill in every method, so the methods' spread doesn't show this error. VASP repeated three of them in all but RPBE, and was a further 0.05 to 0.36 eV uphill (2% to 13% of the error). In rev-vdW-DF2, 93 differences between them of over 0.3 eV (5.1 on average) were 15% off, and 95% had the right sign. So rev-vdW-DF2 missed our pass mark (0.5 eV and 15%). For 3 that burn two precursors' ligands, the mean absolute error was 5.53 eV (8.9% of the mean size) in rev-vdW-DF2, 4.46 (7.1%) in r²SCAN+rVV10, 5.67 (9.1%) in optB88-vdW and 4.88 (7.8%) in RPBE. So rev-vdW-DF2 missed our pass mark (the same).", "Against 15 barriers of small molecules on Ru, Rh, Ir and NiAl, derived from measurements (three are those of functionals that match molecular beams, one of them RPBE), the mean absolute error was 0.41 eV (46% of the mean size) in rev-vdW-DF2, 0.50 (55%) in r²SCAN+rVV10, 0.35 (39%) in optB88-vdW and 0.16 (18%) in RPBE. On average rev-vdW-DF2 put the 7 from the gas 0.56 eV (77%) too low, the 5 splittings on the surface 0.29 eV (31%) too low and the 3 recombinations 0.28 eV (22%) too high. In rev-vdW-DF2, 29 differences between them of over 0.2 eV (0.87 on average) were 58% off, and 86% had the right sign. So rev-vdW-DF2 missed our pass mark (0.2 eV and 25%, with differences under 50% off and 85% right in sign). RPBE met it. Trends between faces are barely tested. No measured case had a halogen, a precursor or a large ligand, or was on Mo or a silicide.", "Against 9 binding energies of H, O and small molecules on Ru, Rh and Ir, derived from measurements, the mean absolute error was 0.33 eV (29% of the mean size) in rev-vdW-DF2, 0.49 (43%) in r²SCAN+rVV10, 0.33 (29%) in optB88-vdW and 0.29 (25%) in RPBE. In rev-vdW-DF2, all of them were too strong. RPBE's error is mostly that of NH₃ and two alkanes, which it binds too weakly or not at all. In rev-vdW-DF2, 7 differences between them of over 0.2 eV (0.61 on average) were 25% off, and 100% had the right sign. So rev-vdW-DF2 missed our pass mark (0.2 eV and 25%, with differences under 50% off and 85% right in sign). Trends between faces are barely tested. No measured case had a halogen, a precursor or a large ligand, or was on Mo or a compound."], "this_network": {"fragments": 80, "steps": {"with a saddle": 142, "with no saddle on their lowest proposed path": 2, "with an estimated top": 3, "dropped, since a fragment of theirs falls apart by itself": 1, "left out for want of a value": 2}, "layers": 12, "left_out": ["WH* + H* → W* + H2*", "WH2* + H* → WH* + H2*"]}, "how_steps_are_given": "Each functional's list is the reaction energy and the barrier (electronic, in eV), and log10 of the rate constant per second at 200, 300 and 400 °C. All are for the bare face, and count from reactants that lie apart, so crowding changes them. A rate is the constant times each reactant's coverage, and a landing's is for one site at its dose's pressure. The bonds and the prefactor are rev-vdW-DF2's, and the prefactor goes with the electronic barrier at 300 °C. The lists of fastest steps rank only scissions, chosen transfers and desorption, and not additions or most other reverse steps, which may be faster.", "cycle": {"simulation": "rev-vdW-DF2's at 350 °C", "outcome": "self-limited growth", "its last cycle's balance for each W atom, to two figures, without traces but with side reactions, which an endless supply of gas can make huge": "WH2Cp2(g) + 13 H2O2(g) → W(s) + 8.9 CO2(g) + 1.1 CO(g) + 17 H2(g) + 2.5 O2(g) + 1.2 H2O(g)", "route": "One closed route along that cycle's net flows, for one unit of W. Others run beside it, so its net reaction needn't be the balance.", "net": {"reaction": "WH2Cp2(g) + 10 H2O2(g) → W(s) + 10 CO2(g) + 16 H2(g)", "electronic energy, and free energy at 200, 300 and 400 °C with each gas at 1 bar, in eV": {"rev-vdW-DF2": [-26.75, -37.98, -39.73, -41.51], "r²SCAN+rVV10": [-26.67, -37.9, -39.65, -41.43], "optB88-vdW": [-27.38, -38.62, -40.37, -42.14], "RPBE": [-28.23, -39.47, -41.22, -42.99]}, "agreement": "The functionals agree on the sign at 300 °C, where they differ by up to 1.57 eV, or 4% of its mean size.", "by_other_methods": {"about": "Enthalpy at 298 K, partly from measurement. The gases and the solid's free atoms are in each method, in Gaussians, with rev-vdW-DF2's vibrations. The atoms condense by their elements' measured enthalpies of sublimation (CRC Handbook, 2000), and a compound forms from its elements in rev-vdW-DF2. It has no spin–orbit coupling, whose lowering of a heavy atom would put deposition further downhill. No rate or simulation uses it. Against the tabulated enthalpies of 12 reductions of gaseous halides and oxides by H₂, the mean absolute error was 0.46 eV (20% of the mean size) in ωB97M-V, 0.55 (23%) in ωB97M(2) and 0.35 (15%) in CCSD(T). So ωB97M-V missed our pass mark (0.5 eV and 15%). On the 26 reactions by which the slabs' methods were checked, the mean absolute error was 0.72 eV (21% of the mean size) in ωB97M-V, 0.85 (25%) in ωB97M(2) and 0.32 (9.4%) in CCSD(T). On the 3 that burn ligands, the mean absolute error was 1.68 eV (2.7% of the mean size) in ωB97M-V, 1.68 (2.7%) in ωB97M(2) and 0.32 (2.1%) in CCSD(T) (on the 1 that gave a value). No scored case had Rh or Ir.", "enthalpy_at_25_°C_eV": {"CCSD(T)": -29.26, "ωB97M-V": -28.94, "ωB97M(2)": -29.12}}}, "doses": [{"dose": "WH2Cp2", "sum": "WH2Cp2(g) + 4 O* → W(s) + 2 CO2(g) + 6 H2(g) + 4 C2*", "steps": [{"step": "WH2Cp2(g) → WH2Cp2*", "rev-vdW-DF2": [-5.02, 0.0, 3.7, 3.6, 3.6], "r²SCAN+rVV10": [-5.53, 0.0, 3.7, 3.6, 3.6], "optB88-vdW": [-4.8, 0.0, 3.7, 3.6, 3.6], "RPBE": [-2.82, 0.0, 3.7, 3.6, 3.6]}, {"step": "WH2Cp2* → WHCp2* + H*", "rev-vdW-DF2": [-0.16, 0.25, 11.5, 11.9, 12.2], "r²SCAN+rVV10": [-0.29, 0.2, 12.0, 12.3, 12.5], "optB88-vdW": [-0.1, 0.3, 11.0, 11.5, 11.8], "RPBE": [-0.23, 0.23, 11.7, 12.1, 12.3], "bonds_at_the_saddle": "W–H 2.35 Å", "log10_prefactor": 14.1}, {"step": "WHCp2* → WCp2* + H*", "rev-vdW-DF2": [-0.19, 0.14, 12.1, 12.2, 12.4], "r²SCAN+rVV10": [-0.31, 0.14, 12.1, 12.3, 12.4], "optB88-vdW": [-0.13, 0.18, 11.6, 11.9, 12.0], "RPBE": [-0.13, 0.25, 11.0, 11.3, 11.6], "bonds_at_the_saddle": "W–H 2.36 Å", "log10_prefactor": 13.5}, {"step": "WCp2* → W(cyclo[CCHCHCHCH])(Cp)* + H*", "rev-vdW-DF2": [-0.73, 0.35, 10.6, 11.0, 11.3], "r²SCAN+rVV10": [-0.8, 0.35, 10.6, 11.0, 11.3], "optB88-vdW": [-0.79, 0.42, 9.8, 10.4, 10.8], "RPBE": [-0.84, 0.43, 9.7, 10.3, 10.7], "bonds_at_the_saddle": "C–H 1.53 Å", "log10_prefactor": 14.1}, {"step": "W(cyclo[CCHCHCHCH])(Cp)* → W(Cp)* + cyclo[CCHCHCHCH]*", "rev-vdW-DF2": [0.56, 0.95, 3.0, 4.7, 6.0], "r²SCAN+rVV10": [0.37, 1.03, 2.1, 4.0, 5.3], "optB88-vdW": [0.55, 0.93, 3.2, 4.9, 6.1], "RPBE": [0.27, 0.86, 3.9, 5.5, 6.6], "bonds_at_the_saddle": "W–C 3.32 Å", "log10_prefactor": 13.1}, {"step": "W(Cp)* → W* + (Cp)*", "note": "Its lowest proposed path only rose, with no saddle, so the barrier is a lower bound for that path.", "rev-vdW-DF2": [-0.06, 0.13, 11.3, 11.3, 11.3], "r²SCAN+rVV10": [-0.09, 0.14, 11.2, 11.2, 11.2], "optB88-vdW": [0.12, 0.33, 9.1, 9.5, 9.8], "RPBE": [0.57, 0.87, 3.4, 4.8, 5.8], "log10_prefactor": 12.4}, {"step": "(Cp)* → CHCHCHCHCH*", "rev-vdW-DF2": [-0.74, 0.48, 8.3, 9.1, 9.6], "r²SCAN+rVV10": [-0.9, 0.47, 8.3, 9.1, 9.6], "optB88-vdW": [-0.66, 0.5, 8.0, 8.9, 9.5], "RPBE": [-0.61, 0.5, 8.0, 8.8, 9.4], "bonds_at_the_saddle": "C–C 1.98 Å", "log10_prefactor": 13.2}, {"step": "cyclo[CCHCHCHCH]* → CHCHCHCHC*", "rev-vdW-DF2": [-1.03, 0.41, 9.3, 10.0, 10.5], "r²SCAN+rVV10": [-1.13, 0.45, 8.9, 9.7, 10.2], "optB88-vdW": [-1.03, 0.42, 9.2, 9.9, 10.4], "RPBE": [-1.02, 0.42, 9.2, 9.9, 10.4], "bonds_at_the_saddle": "C–C 1.94 Å", "log10_prefactor": 13.6}, {"step": "CHCHCHCHCH* → CHCHCHCHC* + H*", "rev-vdW-DF2": [-0.57, 0.38, 9.8, 10.5, 10.9], "r²SCAN+rVV10": [-0.68, 0.43, 9.3, 10.1, 10.6], "optB88-vdW": [-0.63, 0.35, 10.2, 10.8, 11.2], "RPBE": [-0.68, 0.33, 10.4, 10.9, 11.3], "bonds_at_the_saddle": "C–H 1.54 Å", "log10_prefactor": 13.8}, {"step": "CHCHCHCHC* → CHCCHCHC* + H*", "times": "2", "rev-vdW-DF2": [-0.84, 0.3, 10.7, 11.1, 11.3], "r²SCAN+rVV10": [-1.01, 0.26, 11.1, 11.4, 11.6], "optB88-vdW": [-0.77, 0.37, 9.9, 10.4, 10.8], "RPBE": [-0.81, 0.38, 9.8, 10.3, 10.7], "bonds_at_the_saddle": "C–H 1.42 Å", "log10_prefactor": 13.7}, {"step": "CHCCHCHC* → CCHCHC* + CH*", "times": "2", "rev-vdW-DF2": [-0.34, 0.93, 4.2, 5.8, 7.0], "r²SCAN+rVV10": [-0.53, 0.94, 4.1, 5.8, 6.9], "optB88-vdW": [-0.33, 0.95, 4.0, 5.7, 6.9], "RPBE": [-0.42, 0.95, 4.0, 5.7, 6.9], "bonds_at_the_saddle": "C–C 2.03 Å", "log10_prefactor": 14.0}, {"step": "CCHCHC* → CCHCC* + H*", "times": "2", "rev-vdW-DF2": [-0.03, 0.98, 3.6, 5.2, 6.4], "r²SCAN+rVV10": [-0.11, 1.03, 3.1, 4.8, 6.0], "optB88-vdW": [0.05, 1.07, 2.7, 4.5, 5.7], "RPBE": [0.05, 1.08, 2.6, 4.4, 5.6], "bonds_at_the_saddle": "C–H 1.41 Å", "log10_prefactor": 13.9}, {"step": "CCHCC* → CHC* + C2*", "times": "2", "rev-vdW-DF2": [-1.31, 0.26, 10.4, 10.8, 11.1], "r²SCAN+rVV10": [-1.62, 0.16, 11.5, 11.7, 11.9], "optB88-vdW": [-1.29, 0.31, 9.8, 10.4, 10.7], "RPBE": [-1.33, 0.33, 9.7, 10.2, 10.6], "bonds_at_the_saddle": "C–C 1.80 Å", "log10_prefactor": 13.1}, {"step": "CHC* → C2* + H*", "times": "2", "rev-vdW-DF2": [-0.15, 1.0, 3.8, 5.5, 6.7], "r²SCAN+rVV10": [-0.28, 1.04, 3.5, 5.2, 6.4], "optB88-vdW": [-0.13, 1.04, 3.5, 5.2, 6.4], "RPBE": [-0.12, 1.08, 3.0, 4.9, 6.1], "bonds_at_the_saddle": "C–H 1.61 Å", "log10_prefactor": 14.3}, {"step": "CH* → C* + H*", "times": "2", "rev-vdW-DF2": [0.11, 1.28, 0.6, 2.8, 4.4], "r²SCAN+rVV10": [0.01, 1.27, 0.7, 2.9, 4.4], "optB88-vdW": [0.17, 1.33, 0.1, 2.3, 4.0], "RPBE": [0.25, 1.32, 0.2, 2.5, 4.1], "bonds_at_the_saddle": "C–H 1.58 Å", "log10_prefactor": 14.1}, {"step": "C* + O* → CO*", "times": "2", "rev-vdW-DF2": [1.85, 2.49, -13.0, -8.4, -5.2], "r²SCAN+rVV10": [2.06, 2.76, -15.9, -10.8, -7.2], "optB88-vdW": [1.81, 2.45, -12.6, -8.0, -4.9], "RPBE": [1.53, 2.36, -11.6, -7.2, -4.2], "bonds_at_the_saddle": "C–O 1.88 Å", "log10_prefactor": 13.5}, {"step": "CO* + O* → CO2*", "times": "2", "rev-vdW-DF2": [1.52, 1.69, -5.3, -2.2, 0.0], "r²SCAN+rVV10": [1.7, 1.89, -7.4, -3.9, -1.4], "optB88-vdW": [1.53, 1.68, -5.2, -2.1, 0.1], "RPBE": [1.56, 1.71, -5.5, -2.4, -0.1], "bonds_at_the_saddle": "C–O 1.69 Å", "log10_prefactor": 12.7}, {"step": "CO2* → CO2(g)", "times": "2", "rev-vdW-DF2": [1.63, 1.63, -0.7, 2.3, 4.4], "r²SCAN+rVV10": [1.89, 1.89, -3.5, 0.0, 2.4], "optB88-vdW": [1.58, 1.58, -0.2, 2.7, 4.7], "RPBE": [0.7, 0.7, 9.2, 10.4, 11.3], "log10_prefactor": 16.6}, {"step": "2 H* → H2*", "times": "6", "rev-vdW-DF2": [1.03, 1.07, 2.5, 4.6, 6.0], "r²SCAN+rVV10": [1.21, 1.23, 0.6, 3.0, 4.8], "optB88-vdW": [1.0, 1.05, 2.8, 4.7, 6.1], "RPBE": [1.01, 1.06, 2.7, 4.7, 6.1], "bonds_at_the_saddle": "H–H 1.05 Å", "log10_prefactor": 14.0}, {"step": "H2* → H2(g)", "times": "6", "rev-vdW-DF2": [0.43, 0.43, 10.3, 11.0, 11.5], "r²SCAN+rVV10": [0.58, 0.58, 8.8, 9.7, 10.4], "optB88-vdW": [0.37, 0.37, 11.0, 11.5, 11.9], "RPBE": [0.25, 0.25, 12.2, 12.6, 12.8], "log10_prefactor": 14.8}, {"step": "W* → W(s)", "reaction_energy_eV": {"rev-vdW-DF2": -1.3, "r²SCAN+rVV10": -1.36, "optB88-vdW": -1.22, "RPBE": -1.2}}]}, {"dose": "H2O2", "sum": "10 H2O2(g) + 4 C2* → 8 CO2(g) + 10 H2(g) + 4 O*", "steps": [{"step": "H2O2(g) → 2 OH*", "times": "10", "note": "No minimum was found for H2O2*, whose pieces stand for it.", "rev-vdW-DF2": [-6.07, 0.0, 5.1, 5.1, 5.1], "r²SCAN+rVV10": [-6.61, 0.0, 5.1, 5.1, 5.1], "optB88-vdW": [-6.08, 0.0, 5.1, 5.1, 5.1], "RPBE": [-5.04, 0.0, 5.1, 5.1, 5.1]}, {"step": "OH* → H* + O*", "times": "20", "rev-vdW-DF2": [-1.28, 0.54, 9.1, 9.9, 10.4], "r²SCAN+rVV10": [-1.41, 0.55, 8.9, 9.7, 10.2], "optB88-vdW": [-1.27, 0.59, 8.6, 9.4, 10.0], "RPBE": [-1.29, 0.49, 9.5, 10.2, 10.7], "bonds_at_the_saddle": "O–H 1.16 Å", "log10_prefactor": 14.6}, {"step": "C2* + O* → CCO*", "times": "4", "rev-vdW-DF2": [2.29, 2.89, -17.4, -12.1, -8.3], "r²SCAN+rVV10": [2.57, 3.2, -20.7, -14.8, -10.6], "optB88-vdW": [2.31, 2.9, -17.4, -12.1, -8.3], "RPBE": [2.12, 2.87, -17.2, -11.9, -8.1], "bonds_at_the_saddle": "C–O 1.58 Å", "log10_prefactor": 13.4}, {"step": "CCO* → CO* + C*", "times": "4", "rev-vdW-DF2": [-0.27, 0.83, 4.9, 6.5, 7.6], "r²SCAN+rVV10": [-0.43, 0.89, 4.3, 6.0, 7.1], "optB88-vdW": [-0.26, 0.77, 5.6, 7.0, 8.0], "RPBE": [-0.22, 0.62, 7.2, 8.3, 9.2], "bonds_at_the_saddle": "C–C 1.76 Å", "log10_prefactor": 13.8}, {"step": "C* + O* → CO*", "times": "4", "values": "as above"}, {"step": "CO* + O* → CO2*", "times": "8", "values": "as above"}, {"step": "CO2* → CO2(g)", "times": "8", "values": "as above"}, {"step": "2 H* → H2*", "times": "10", "values": "as above"}, {"step": "H2* → H2(g)", "times": "10", "values": "as above"}]}]}, "competing_reactions": {"fastest_steps_of_each_reactant_and_ligand": {"WH2Cp2*": [{"step": "WH2Cp2* → WHCp2* + H*", "values": "as above"}, {"step": "WH2Cp2* → WH2(Cp)* + (Cp)*", "rev-vdW-DF2": [-0.29, 0.46, 8.0, 8.8, 9.4], "r²SCAN+rVV10": [-0.49, 0.41, 8.6, 9.4, 9.8], "optB88-vdW": [-0.3, 0.52, 7.5, 8.4, 9.0], "RPBE": [-0.63, 0.4, 8.7, 9.4, 9.9], "bonds_at_the_saddle": "W–C 2.75 Å", "log10_prefactor": 12.9}, {"step": "WH2Cp2* → WH2(cyclo[CCHCHCHCH])(Cp)* + H*", "rev-vdW-DF2": [-0.81, 0.75, 6.8, 8.0, 8.8], "r²SCAN+rVV10": [-0.9, 0.83, 6.0, 7.3, 8.3], "optB88-vdW": [-0.81, 0.79, 6.4, 7.7, 8.6], "RPBE": [-0.84, 0.8, 6.3, 7.6, 8.5], "bonds_at_the_saddle": "C–H 1.69 Å", "log10_prefactor": 14.6}, {"step": "WH2Cp2* → WH2Cp2(g)", "rev-vdW-DF2": [5.02, 5.02, -36.2, -26.7, -20.1], "r²SCAN+rVV10": [5.53, 5.53, -41.6, -31.2, -24.0], "optB88-vdW": [4.8, 4.8, -33.9, -24.9, -18.5], "RPBE": [2.82, 2.82, -12.7, -7.4, -3.7], "log10_prefactor": 17.4}], "(Cp)*": [{"step": "(Cp)* → CHCHCHCHCH*", "values": "as above"}, {"step": "(Cp)* → cyclo[CCHCHCHCH]* + H*", "rev-vdW-DF2": [-0.29, 0.91, 5.3, 6.8, 7.8], "r²SCAN+rVV10": [-0.45, 0.95, 4.9, 6.5, 7.5], "optB88-vdW": [-0.25, 0.95, 4.9, 6.5, 7.5], "RPBE": [-0.27, 0.94, 5.1, 6.6, 7.6], "bonds_at_the_saddle": "C–H 1.63 Å", "log10_prefactor": 14.8}, {"step": "(Cp)* + O* → cyclo[CCHCHCHCH]* + OH*", "rev-vdW-DF2": [1.0, 1.45, -1.2, 1.3, 3.1], "r²SCAN+rVV10": [0.96, 1.54, -2.0, 0.6, 2.5], "optB88-vdW": [1.02, 1.49, -1.6, 1.0, 2.8], "RPBE": [1.02, 1.51, -1.8, 0.8, 2.7], "bonds_at_the_saddle": "C–H 1.56 Å, H–O 1.15 Å", "log10_prefactor": 14.1}]}, "the_precursor_alone": {"about": "One dose and purge of the precursor on the clean face at 400 °C, in rev-vdW-DF2's simulation.", "gases_given_off_less_taken_up_per_nm2": {"H2(g)": 8.4, "WH2Cp2(g)": -1.6, "C2H2(g)": 0.051}, "left_on_each_nm2": {"C2*": 4.7, "CCHCC*": 1.3, "CHCCHCHC*": 0.13}, "one_of_its_routes": "WH2Cp2(g) → W(s) + 2 CCHCC* + 5 H2(g) + C2*", "steps": [{"step": "WH2Cp2(g) → WH2Cp2*", "values": "as above"}, {"step": "WH2Cp2* → WHCp2* + H*", "values": "as above"}, {"step": "WHCp2* → WCp2* + H*", "values": "as above"}, {"step": "WCp2* → W(cyclo[CCHCHCHCH])(Cp)* + H*", "values": "as above"}, {"step": "W(cyclo[CCHCHCHCH])(Cp)* → W(Cp)* + cyclo[CCHCHCHCH]*", "values": "as above"}, {"step": "W(Cp)* → W* + (Cp)*", "values": "as above"}, {"step": "(Cp)* → CHCHCHCHCH*", "values": "as above"}, {"step": "cyclo[CCHCHCHCH]* → CHCHCHCHC*", "values": "as above"}, {"step": "CHCHCHCHCH* → CHCHCHCHC* + H*", "values": "as above"}, {"step": "CHCHCHCHC* → CHCCHCHC* + H*", "times": "2", "values": "as above"}, {"step": "CHCCHCHC* → CCHCHC* + CH*", "times": "2", "values": "as above"}, {"step": "CCHCHC* → CCHCC* + H*", "times": "2", "values": "as above"}, {"step": "CH* → C* + H*", "times": "2", "values": "as above"}, {"step": "2 C* → C2*", "rev-vdW-DF2": [-0.17, 1.71, -4.8, -1.7, 0.5], "r²SCAN+rVV10": [-0.07, 1.87, -6.5, -3.1, -0.7], "optB88-vdW": [-0.24, 1.65, -4.1, -1.1, 1.0], "RPBE": [-0.37, 1.5, -2.5, 0.2, 2.2], "bonds_at_the_saddle": "C–C 2.04 Å", "log10_prefactor": 13.4}, {"step": "2 H* → H2*", "times": "5", "values": "as above"}, {"step": "H2* → H2(g)", "times": "5", "values": "as above"}, {"step": "W* → W(s)", "values": "as above"}]}, "by_thermodynamics": {"about": "Each reactant's most favourable overall reaction by itself or with the film, whatever its rate, among the calculated solids and this network's gases, by rev-vdW-DF2's free energy at 300 °C.", "WH2Cp2": {"reaction": "9 W(s) + WH2Cp2(g) → 10 WC(s) + 6 H2(g)", "electronic energy, and free energy at 200, 300 and 400 °C with each gas at 1 bar, in eV": {"rev-vdW-DF2": [-6.65, -10.3, -10.79, -11.28], "r²SCAN+rVV10": [-6.09, -9.73, -10.22, -10.72], "optB88-vdW": [-6.27, -9.92, -10.41, -10.9], "RPBE": [-3.11, -6.76, -7.25, -7.74]}, "agreement": "The functionals agree on the sign at 300 °C, where they differ by up to 3.54 eV, or 37% of its mean size."}, "H2O2": {"reaction": "0.7234 W(s) + H2O2(g) → 0.04255 W17O47(s) + H2(g)", "electronic energy, and free energy at 200, 300 and 400 °C with each gas at 1 bar, in eV": {"rev-vdW-DF2": [-4.78, -4.67, -4.61, -4.55], "r²SCAN+rVV10": [-4.98, -4.88, -4.82, -4.76], "optB88-vdW": [-5.09, -4.98, -4.92, -4.87], "RPBE": [-4.19, -4.08, -4.02, -3.96]}, "agreement": "The functionals agree on the sign at 300 °C, where they differ by up to 0.90 eV, or 20% of its mean size."}}, "decomposition_in_the_gas": {"method": "Single points in Gaussian bases in our DFT code, on PBE0-D3(BJ) structures, for the single steps that a search with the learned potential OrbMol-v2 found likeliest. Saddles have transition-state theory's rates, and bonds that break without one a ceiling, from rejoining at every collision. The rates are for 10 Pa of the vapour in 100 Pa of N2, and are forward ones alone, so less is lost where the products rejoin. Surfaces, chains and routes of several steps aren't counted, and can be far faster. Against 5 measured rates of silanes' and aluminium alkyls' eliminations at high pressure, the rates were off by a mean factor of 18.1 in ωB97M-V, 19.8 in PBE0-D3(BJ) and 86.0 in r²SCAN-D4. As free-energy barriers, in ωB97M-V, 8 differences between them of over 0.2 eV (0.68 on average) were 29% off, and 100% had the right sign. So ωB97M-V missed our pass mark (tenfold, with differences under 50% off and 85% right in sign). No transition metal's rate was checked, nor the slowing at low pressure. These rates aren't in the simulation.", "WH2Cp2": {"fastest_at_400_°C": "WH2Cp2 → WCp2 + H2", "doubts": ["Some of these results are doubtful; see the notes after them."], "log10 of a ceiling on the calculated channels' forward rate per second at 200, 300 and 400 °C": {"ωB97M-V": [0.0, 3.2, 5.3], "PBE0-D3(BJ)": [-0.8, 2.5, 4.8], "r²SCAN-D4": [-0.6, 2.7, 5.0], "ωB97M(2)": [-3.0, 0.8, 3.4], "CCSD(T)": [-1.4, 2.0, 4.4]}, "notes_on_the_results": {"doubts": ["The fastest channel, WH2Cp2 → WCp2 + H2, needs a change of spin, so its real rate may be lower by many powers of ten."]}}, "H2O2": {"fastest_at_400_°C": "H2O2 → 2 OH", "doubts": ["The total lacks H2O2 → H2 + O2, which has no rate but may be faster."], "log10 of a ceiling on the calculated channels' forward rate per second at 200, 300 and 400 °C": {"ωB97M-V": [-11.9, -8.1, -5.5], "PBE0-D3(BJ)": [-11.1, -7.5, -4.9], "r²SCAN-D4": [-10.5, -7.0, -4.5], "ωB97M(2)": [-12.1, -8.3, -5.6], "CCSD(T)": [-11.5, -7.8, -5.2]}}}}, "simulated_growth": {"about": "Simulated every 25 °C. Growth is the metal's atoms a nm² in the last cycle, and counts from 0.15. It's unlimited, as in chemical vapour deposition, if it's over 30 or if a dose of the precursor by itself still deposits over a quarter as much after 200 to 1,900 s of it, on the shared steps, which lack any traps or routes that this cycle's add. That deposit may then still be changing, by tenfold or more. What one reactant deposits otherwise is named at about that share, and etching is a net loss of the metal. Such rates assume an endless supply of gas. Self-limited growth needn't be saturated, since the cycle may clear the residues that stop a reactant by itself. A window is where growth is self-limited, the metal's share of the deposit is within 9 at.% of the film's, the precursor doesn't go on depositing with its residues, and no foreign solid is named. One is named only if it's favoured at the end of every dose (in unlimited growth, of the precursor's), among the elements and the incomplete set of compounds, nearly all binary, that were calculated. The face also has to hold over one atom a nm² of each of its foreign elements, even if only in whole ligands, so a solid may be favoured within a window too. Of several, the one that gains most for each of its atoms is named, though another may be more stable. All four functionals put every checked deposition from a halide, a carbonyl or RuO4 too far uphill, by about half of its enthalpy's mean size, so a lack of growth, or etching, may be false even where they agree.", "doubt": "As the precursor lands, a ligand already lets go of much of its hold on the metal, so its binding includes that, and its first barriers aren't those of the whole molecule. Whether a search finds such a form is partly chance, and can make similar precursors' binding differ by over 2 eV. The precursor's carbon has no sink in the model's main runs, so any that stays shuts the face, and limits the growth by assumption. A lack of deposition by the precursor alone, or a window's upper end, is therefore no sign that it's stable. In the other limit, if its carbon can also become graphite with no barrier, which may be too easy, the precursor alone first goes on depositing at 150 °C in rev-vdW-DF2. Only bare C atoms and chains become graphite, so any other fragments can jam the face, and delay that by over 100 K. Near or below the simulated amounts of O*, DFT's layers rebuild the face or react, so their saturation is unsure, and a real face may go on reacting. Whether rev-vdW-DF2 has a window rests on which adsorbates are assumed to crowd each other.", "rev-vdW-DF2": {"outcomes": {"50 to 250 °C": "no growth of W, with solid W17O47 favoured", "275 °C": "self-limited growth, with solid W17O47 favoured", "300 to 650 °C": "self-limited growth"}, "°C": [100, 150, 200, 250, 300, 350, 400], "W in a cycle": [0, 0, 0, 0, 1.8, 1.8, 1.8], "W from the precursor alone, with no sink for its carbon": [0, 0, 0, 0, 0, 0, 0], "W from the precursor alone, if its residues can form solids, and its carbon graphite, with no barrier": [0, 0.72, 2.1, 7.6, 89, 930, 7000], "C left in broken ligands by its first dose": [18, 18, 18, 17, 17, 16, 15], "at_250_°C_where_the_cycles_give_no_growth": {"left_on_each_nm2": {"O*": 19, "WO(Cp)*": 3.0}, "most_limiting_step": "The face is still slowly filling with C, of which the doses remove less than they bring."}}, "r²SCAN+rVV10": {"outcomes": {"50 to 300 °C": "no growth of W, with solid W17O47 favoured", "325 to 350 °C": "self-limited growth, with solid W17O47 favoured", "375 °C": "self-limited growth, with solid WO2 favoured", "400 to 650 °C": "self-limited growth"}, "°C": [100, 150, 200, 250, 300, 350, 400], "W in a cycle": [0, 0, 0, 0, 0, 1.8, 1.8], "W from the precursor alone, with no sink for its carbon": [0, 0, 0, 0, 0, 0, 0], "W from the precursor alone, if its residues can form solids, and its carbon graphite, with no barrier": [0, 0.017, 1.6, 3.0, 22, 220, 1900], "C left in broken ligands by its first dose": [15, 18, 18, 18, 17, 16, 16], "at_300_°C_where_the_cycles_give_no_growth": {"left_on_each_nm2": {"O*": 19, "WO(Cp)*": 3.0, "H*": 1.1}, "most_limiting_step": "W(Cp)* → W* + (Cp)*, in the dose and purge of WH2Cp2. Its barrier on the bare face is 0.14 eV. Made ten times faster both ways, it raises the growth a few cycles later from 4.4e-07 to 4e-06, the most of 1 tried that pile up no residue. Over the last 20 of 200 more cycles the mean growth is 4.1e-06 with that haste, and 5.1e-07 without. It makes a bare adatom, which real growth may not need."}}, "optB88-vdW": {"outcomes": {"50 to 250 °C": "no growth of W, with solid W17O47 favoured", "275 to 300 °C": "self-limited growth, with solid W17O47 favoured", "325 to 650 °C": "self-limited growth"}, "°C": [100, 150, 200, 250, 300, 350, 400], "W in a cycle": [0, 0, 0, 0, 1.8, 1.8, 1.8], "W from the precursor alone, with no sink for its carbon": [0, 0, 0, 0, 0, 0, 0], "W from the precursor alone, if its residues can form solids, and its carbon graphite, with no barrier": [0, 0.89, 2.0, 6.6, 82, 880, 6200], "C left in broken ligands by its first dose": [18, 18, 18, 17, 17, 16, 16], "at_250_°C_where_the_cycles_give_no_growth": {"left_on_each_nm2": {"O*": 20, "WO(Cp)*": 3.0}}}, "RPBE": {"outcomes": {"50 °C": "no growth of W, with solid W17O47 favoured", "75 °C": "no growth of W, with solid WO3 favoured", "100 to 150 °C": "no growth of W, with solid W17O47 favoured", "175 °C": "no growth of W, with solid WO3 favoured", "200 to 300 °C": "self-limited growth, with solid W17O47 favoured", "325 to 650 °C": "self-limited growth"}, "°C": [100, 150, 200, 250, 300, 350, 400], "W in a cycle": [0, 0, 0.56, 1.3, 1.5, 1.4, 1.4], "W from the precursor alone, with no sink for its carbon": [0, 0, 0, 0, 0, 0, 0], "W from the precursor alone, if its residues can form solids, and its carbon graphite, with no barrier": [0.15, 2.3, 26, 450, 5000, 37000, 100000], "still_changing_in_the_last_cycle": "175 to 200 °C", "earlier_cycles_that_did_grow_where_the_last_doesn't,_if_ten_or_more": {"175 °C": 73}, "C left in broken ligands by its first dose": [18, 18, 17, 16, 15, 14, 14], "at_175_°C_where_the_cycles_give_no_growth": {"left_on_each_nm2": {"O*": 14, "WO(Cp)*": 3.0}}}, "rev-vdW-DF2, if every adsorbate crowds every other": {"50 to 75 °C": "no growth of W, with solid W17O47 favoured", "100 to 400 °C": "no growth of W, with solid C favoured", "425 to 650 °C": "no growth of W, with solid W17O47 favoured"}}, "one_simulated_cycle": {"about": "Cycle 3 of rev-vdW-DF2's simulation at 350 °C, on each nm². Only the largest amounts are given.", "doses": [{"dose": "WH2Cp2", "gases_given_off_less_taken_up": {"H2(g)": 11, "CO(g)": 1.9, "WH2Cp2(g)": -1.8, "CO2(g)": 1.7}, "left_after_its_purge": {"O*": 14, "C2*": 6.9, "CCHCC*": 0.11}}, {"dose": "H2O2", "gases_given_off_less_taken_up": {"H2O2(g)": -22, "H2(g)": 20, "CO2(g)": 14, "O2(g)": 4.5, "H2O(g)": 2.1, "CO(g)": 0.011}, "left_after_its_purge": {"O*": 19}}]}, "simulated_window_up_to_400_°C": {"rev-vdW-DF2": "300 to 400 °C", "r²SCAN+rVV10": "400 °C", "optB88-vdW": "325 to 400 °C", "RPBE": "325 to 400 °C", "agreement": "All have one, and share 400 °C.", "rev-vdW-DF2, if every adsorbate crowds every other": "none", "rev-vdW-DF2, if the steps whose tops weren't found have no barrier": "300 to 400 °C", "what the precursor's own deposition leaves of each window if its carbon can also become graphite with no barrier": {"rev-vdW-DF2": "none", "r²SCAN+rVV10": "none", "optB88-vdW": "none", "RPBE": "none"}, "caveat": "Within rev-vdW-DF2's window, a long dose of the precursor by itself favours solid C. It might go on decomposing on that solid, which the model can't show, so a real window may end far lower.", "solids_within_a_cycle": "At 350 °C rev-vdW-DF2 favours solid C after WH2Cp2, by 1.22 eV an atom; and W17O47 after H2O2, by 1.54 eV an atom. The model keeps such atoms on top, for another dose to remove, so a real film may be less pure, or that solid.", "self-limited growth, without the window's other conditions": {"rev-vdW-DF2": "275 to 400 °C", "r²SCAN+rVV10": "325 to 400 °C", "optB88-vdW": "275 to 400 °C", "RPBE": "200 to 400 °C"}}}